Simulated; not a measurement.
{"formula": "Fe2Ge3", "space_group": "R-3c", "property": "magnetic ground state among collinear orders", "method": {"name": "r²SCAN", "program": "dft", "known_error": "On metals of V to Ni other than oxides and halides in our tests, it told rightly whether a magnet has a net moment or is an antiferromagnet in 82 of 96, made strong magnets' net moments 14% too large on average, and gave moments to 13 of 22 that have no magnetic order. Its competing phases and elements may have used any of our builds. Put on one zero, their energies agreed within 0.13 meV per atom in nine of ten, but about one magnetic run in fifty ended in another state."}, "notes": ["The moments are spins alone, and a site's is that within a sphere whose radius is about 0.4 of its atom's shortest bond.", "r²SCAN puts the magnetic metals Cr, Fe and Co too low in energy beside many of their compounds, so one that has been made can seem unstable, most of all where that element is among its competing phases.", "Plain r²SCAN's moments in the antiferromagnetic metals that we tested were about right where the measured ones are large, but 1 to 2 μB too high where those are about 2 μB or less. Plain r²SCAN also gives moments, small or large, to many metals that have no magnetic order."], "caution": "Some of these results are doubtful; see the notes after them.", "structure": {"cell": {"a": 5.466, "c": 18.036}, "sites": [["Fe", "12c", 0, 0, 0.1696], ["Ge", "18e", 0.3549, 0, 0.25]], "relaxed_in": "r²SCAN", "starting_structure": "a calculated one from the Open Quantum Materials Database"}, "values": {"magnetic_order": "antiferromagnetic", "kind_of_order_is_decided_in_this_method": true, "net_moment_μB_per_formula_unit": 0.0, "site_moments_μB": {"Fe": [1.85, -1.85]}, "list_of_orders": [{"order": "the ground state's order (spins opposed in all of the Fe–Fe pairs at 2.90 Å and all at 3.16 Å)", "energy_meV_per_magnetic_atom": -185}, {"order": "spins opposed in all of the Fe–Fe pairs at 2.90 Å and none at 3.16 Å", "energy_meV_per_magnetic_atom": -135}, {"order": "spins opposed in none of the Fe–Fe pairs at 2.90 Å and 1/3 at 3.16 Å", "energy_meV_per_magnetic_atom": -91}, {"order": "spins opposed in all of the Fe–Fe pairs at 2.90 Å and 2/3 at 3.16 Å", "energy_meV_per_magnetic_atom": -70}, {"order": "parallel spins", "energy_meV_per_magnetic_atom": 0}]}, "ground_state": {"method": "r²SCAN", "program": "dft", "energy_above_hull_meV_per_atom": 243}, "notes_on_the_results": {"notes": ["By their coarse meshes of k-points, the list's energies can be several meV off.", "Another structure of this formula, one built by analogy with a form of Ru₂Ge₃, in space group Pcca, lies 99 meV per atom below the crystal.", "Spins are opposed in all of the Fe–Fe pairs at 2.90 Å and in all at 3.16 Å. The spins form alternating (012) layers, 1.4 to 2.8 Å apart.", "This is the lowest state found from 22 collinear starts. The list's distances and energies, per Fe, are from rougher runs with fewer k-points, on one structure close to the final one. With the two compared states relaxed and with the full k-points, this state lies 92 meV per Fe below the state without moments. The list leaves out further states, from −65 up."]}}